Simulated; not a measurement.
{"layers_of": "H", "formula": "H", "series": "Only the coverage changes.", "face": "Rh(111)", "about": "Part of a network of reactions for the thermal atomic layer deposition of Rh on itself. The slab was cut from the crystal at rev-vdW-DF2's lattice (a = 3.811 Å), and is 6.6 Å thick, with its lowest 50% of atoms held. In rev-vdW-DF2's tests of this slab with Cl, CO and an adatom, a finer k-mesh than the energies' moved an energy of adsorption by up to 0.01 eV (0.6%), a wider cell (where the site was the same) by 0.04 eV (2.1%), and more held layers by 0.06 eV (3.0%), where the percentages are of those energies' mean size. The clean slab has no moment in rev-vdW-DF2, but r²SCAN+rVV10 has a magnetic state that is 3 meV an atom lower, which isn't used.", "method": "Plane-wave PAW DFT in our DFT code. rev-vdW-DF2 made the structures and vibrations, from starts that learned potentials proposed, and r²SCAN+rVV10, optB88-vdW and RPBE are single points on those structures. optB88-vdW is close kin to rev-vdW-DF2, so their agreement shows little. RPBE has no dispersion, so it binds large fragments too weakly, to the slab and to each other. A star marks what is adsorbed. Energies are electronic, with no zero-point energy unless they say so. PET-MAD ran with D3 dispersion. The slab is Rh64, with its lowest 32 atoms held, in a cell of 1.01 nm² by 22.5 Å, with a dipole correction. Its k-mesh is 2×2 shifted for structures and 3×3 shifted for energies, which are extrapolated from a Gaussian smearing of 0.2 eV. Each energy had a search for lower electronic states. rev-vdW-DF2's also tested for a magnet, and the other methods have spin only where it found one. Each layer is the lowest that was found with every copy whole and touching the slab, and with no atom of the slab over about 1.8 Å from its site. It has to repeat with the cell, so an order that doesn't fit is missed. Copies may not come within bonding distance, of about 1.25 single bonds, except by metal, Si or B atoms, or as bare P. Nothing here tests a layer against breaking up, or against a compound of the film.", "known_errors": ["Against 9 binding energies of H, O and small molecules on Ru, Rh and Ir, derived from measurements, the mean absolute error was 0.33 eV (29% of the mean size) in rev-vdW-DF2, 0.49 (43%) in r²SCAN+rVV10, 0.33 (29%) in optB88-vdW and 0.29 (25%) in RPBE. In rev-vdW-DF2, all of them were too strong. RPBE's error is mostly that of NH₃ and two alkanes, which it binds too weakly or not at all. In rev-vdW-DF2, 7 differences between them of over 0.2 eV (0.61 on average) were 25% off, and 100% had the right sign. So rev-vdW-DF2 missed our pass mark (0.2 eV and 25%, with differences under 50% off and 85% right in sign). Trends between faces are barely tested. No measured case had a halogen, a precursor or a large ligand, or was on Mo or a compound.", "Against the 7 densest layers seen in vacuum on Ru and Rh, the mean absolute error was 0.10 of a layer (17% of the mean size) in rev-vdW-DF2, 0.14 (23%) in r²SCAN+rVV10, 0.10 (17%) in optB88-vdW and 0.08 (14%) in RPBE. Ours end where one more molecule binds by under 30 kT, partly at assumed temperatures, and Cl's and Br's were 56% and 31% too dense in rev-vdW-DF2, though slow sticking may limit the measured ones. Against 2 measured falls of binding with coverage on Ru, the mean absolute error was 0.18 eV (41% of the mean size) in rev-vdW-DF2, 0.15 (34%) in r²SCAN+rVV10, 0.18 (40%) in optB88-vdW and 0.07 (16%) in RPBE. So rev-vdW-DF2 met our pass mark (20% in the layers, and 0.2 eV and 50% in the falls). No measured case was of a large ligand, or on Mo or a compound.", "For 42 random fragments and faces, a search twice as long from another seed differed by 0.010 eV a copy on average over 216 counts (4% of their mean change with coverage), and 0.24 at worst, where no atom of the slab had moved by over 0.8 Å. Where one had, it was 0.037 eV a copy on average over 69 counts (11% of their mean change with coverage), and 0.23 at worst.", "In 54 random cases with no spin in the narrower cells, VASP's r²SCAN+rVV10 gave the changes in a copy's mean energy with coverage within 0.011 eV of this program's on average (2.4% of their mean size), and 0.05 eV at worst."], "search": "At each count the learned potential PET-MAD began 64 to 80 relaxations, of ordered and random arrangements and of changes to the lowest. Another learned potential also ranked the lowest, with short anneals. DFT relaxed up to 4 of each count, and a lower one may exist.", "reaction": "½ H2(g) → H*", "how_to_read": "A further copy's energy is the mean for those added since the row before. Structures have z from the clean slab's highest atom. Only the last listed copy vibrates, with everything else still, and it needn't be a typical one.", "clean_face_in_rev-vdW-DF2": {"sides_Å": [[10.78, 0.0], [-5.39, 9.34]], "repeats_of_its_smallest_cell": 16, "work_function_eV": 5.43, "highest_atoms_Å": "Rh -0.01 0.00 -2.17; Rh -1.35 2.34 -2.17; Rh -2.70 4.67 -2.17; Rh -4.05 7.00 -2.17; Rh 2.69 0.00 -2.17; Rh 1.34 2.34 -2.17; Rh -0.01 4.67 -2.17; Rh -1.35 7.01 -2.17; Rh 5.38 0.00 -2.17; Rh 4.04 2.34 -2.17; Rh 2.69 4.67 -2.17; Rh 1.34 7.01 -2.17; Rh 8.08 0.00 -2.17; Rh 6.73 2.34 -2.17; Rh 5.38 4.67 -2.17; Rh 4.04 7.01 -2.17; Rh -0.01 1.56 0.00; Rh -1.35 3.89 0.00; Rh -2.70 6.23 0.00; Rh -4.05 8.56 0.00; Rh 2.69 1.56 0.00; Rh 1.34 3.89 0.00; Rh -0.01 6.23 0.00; Rh -1.36 8.56 0.00; Rh 5.38 1.56 0.00; Rh 4.04 3.89 0.00; Rh 2.69 6.23 0.00; Rh 1.34 8.56 0.00; Rh 8.08 1.56 0.00; Rh 6.73 3.89 0.00; Rh 5.38 6.23 0.00; Rh 4.03 8.56 0.00"}, "layers": [{"copies": 1, "per_nm²": 1.0, "each_further_copy_eV": {"rev-vdW-DF2": -0.52, "r²SCAN+rVV10": -0.64, "optB88-vdW": -0.46, "RPBE": -0.37, "range": "0.27 eV, 54% of their mean size (0.18 eV without RPBE)", "signs": "agree"}, "in_rev-vdW-DF2": {"copies_by_their_bonds": {"H to 3 Rh": 1}, "bonds_to_the_slab_Å": {"H–Rh": "1.84 to 1.86"}, "mean_bader_charge_e": -0.17, "work_function_eV": 5.44, "largest_move_of_a_slab_atom_Å": 0.05, "the_last_copy's_wavenumbers_cm-1": "732 790 1078", "structure_Å": "H 6.72 0.79 0.98"}}, {"copies": 4, "per_nm²": 4.0, "each_further_copy_eV": {"rev-vdW-DF2": -0.52, "r²SCAN+rVV10": -0.64, "optB88-vdW": -0.45, "RPBE": -0.37, "range": "0.27 eV, 55% of their mean size (0.19 eV without RPBE)", "signs": "agree"}, "mean_of_all_copies_eV": {"rev-vdW-DF2": -0.52, "r²SCAN+rVV10": -0.64, "optB88-vdW": -0.45, "RPBE": -0.37}, "in_rev-vdW-DF2": {"copies_by_their_bonds": {"H to 3 Rh": 4}, "bonds_to_the_slab_Å": {"H–Rh": "1.84 to 1.86"}, "to_the_nearest_other_copy_Å": "4.67", "mean_bader_charge_e": -0.17, "work_function_eV": 5.47, "largest_move_of_a_slab_atom_Å": 0.04, "the_last_copy's_wavenumbers_cm-1": "734 786 1092", "structure_Å": "H 2.68 7.79 0.99; H -0.01 3.12 0.99; H 6.72 5.45 0.99; H 4.03 0.79 0.99"}}, {"copies": 6, "per_nm²": 6.0, "each_further_copy_eV": {"rev-vdW-DF2": -0.51, "r²SCAN+rVV10": -0.63, "optB88-vdW": -0.44, "RPBE": -0.35, "range": "0.28 eV, 58% of their mean size (0.19 eV without RPBE)", "signs": "agree"}, "mean_of_all_copies_eV": {"rev-vdW-DF2": -0.52, "r²SCAN+rVV10": -0.63, "optB88-vdW": -0.45, "RPBE": -0.36}, "in_rev-vdW-DF2": {"copies_by_their_bonds": {"H to 3 Rh": 6}, "bonds_to_the_slab_Å": {"H–Rh": "1.83 to 1.87"}, "to_the_nearest_other_copy_Å": "2.73 to 2.74", "mean_bader_charge_e": -0.16, "work_function_eV": 5.48, "largest_move_of_a_slab_atom_Å": 0.06, "the_last_copy's_wavenumbers_cm-1": "738 810 1109", "structure_Å": "H 6.71 5.44 1.00; H -2.71 7.81 0.99; H 6.70 0.80 1.00; H 2.69 7.77 0.99; H 2.70 3.13 1.00; H -0.04 3.12 1.00"}}, {"copies": 8, "per_nm²": 7.9, "each_further_copy_eV": {"rev-vdW-DF2": -0.51, "r²SCAN+rVV10": -0.63, "optB88-vdW": -0.44, "RPBE": -0.35, "range": "0.28 eV, 58% of their mean size (0.19 eV without RPBE)", "signs": "agree"}, "mean_of_all_copies_eV": {"rev-vdW-DF2": -0.51, "r²SCAN+rVV10": -0.63, "optB88-vdW": -0.45, "RPBE": -0.36}, "in_rev-vdW-DF2": {"copies_by_their_bonds": {"H to 3 Rh": 8}, "bonds_to_the_slab_Å": {"H–Rh": "1.84 to 1.86"}, "to_the_nearest_other_copy_Å": "2.69 to 2.70", "mean_bader_charge_e": -0.16, "work_function_eV": 5.46, "largest_move_of_a_slab_atom_Å": 0.05, "the_last_copy's_wavenumbers_cm-1": "767 807 1125", "structure_Å": "H 4.04 5.45 1.00; H 2.69 3.11 1.00; H -1.35 5.45 1.00; H 1.34 0.78 1.00; H 8.08 3.11 1.00; H 5.39 7.78 1.00; H 6.73 0.78 1.00; H 0.00 7.78 1.00"}}, {"copies": 10, "per_nm²": 9.9, "each_further_copy_eV": {"rev-vdW-DF2": -0.47, "r²SCAN+rVV10": -0.58, "optB88-vdW": -0.39, "RPBE": -0.3, "range": "0.28 eV, 64% of their mean size (0.19 eV without RPBE)", "signs": "agree"}, "mean_of_all_copies_eV": {"rev-vdW-DF2": -0.5, "r²SCAN+rVV10": -0.62, "optB88-vdW": -0.44, "RPBE": -0.35}, "in_rev-vdW-DF2": {"copies_by_their_bonds": {"H to 3 Rh": 10}, "bonds_to_the_slab_Å": {"H–Rh": "1.82 to 1.87"}, "to_the_nearest_other_copy_Å": "2.66 to 2.72", "mean_bader_charge_e": -0.15, "work_function_eV": 5.47, "largest_move_of_a_slab_atom_Å": 0.09, "the_last_copy's_wavenumbers_cm-1": "763 802 1141", "structure_Å": "H 0.01 -1.56 1.02; H 8.08 3.15 1.02; H 6.74 10.13 1.02; H 5.39 3.10 1.01; H 2.68 3.10 1.01; H -2.67 7.77 1.01; H 2.65 7.81 1.03; H 1.29 5.45 1.02; H 9.44 -3.89 1.02; H 9.41 0.80 1.03"}}, {"copies": 12, "per_nm²": 11.9, "each_further_copy_eV": {"rev-vdW-DF2": -0.49, "r²SCAN+rVV10": -0.61, "optB88-vdW": -0.43, "RPBE": -0.34, "range": "0.27 eV, 58% of their mean size (0.18 eV without RPBE)", "signs": "agree"}, "mean_of_all_copies_eV": {"rev-vdW-DF2": -0.5, "r²SCAN+rVV10": -0.62, "optB88-vdW": -0.44, "RPBE": -0.35}, "in_rev-vdW-DF2": {"copies_by_their_bonds": {"H to 3 Rh": 12}, "bonds_to_the_slab_Å": {"H–Rh": "1.81 to 1.86"}, "to_the_nearest_other_copy_Å": "2.67 to 2.70", "mean_bader_charge_e": -0.14, "work_function_eV": 5.45, "largest_move_of_a_slab_atom_Å": 0.07, "the_last_copy's_wavenumbers_cm-1": "781 813 1140", "structure_Å": "H 0.01 7.79 1.02; H 5.40 7.79 1.02; H 5.40 3.12 1.02; H 0.01 3.12 1.02; H 4.03 0.78 1.03; H 9.42 0.78 1.03; H 4.03 5.45 1.03; H -1.36 5.45 1.03; H 8.06 3.12 1.02; H 2.67 3.12 1.02; H -2.72 7.79 1.02; H 2.67 7.79 1.02"}}, {"copies": 14, "per_nm²": 13.9, "each_further_copy_eV": {"rev-vdW-DF2": -0.47, "r²SCAN+rVV10": -0.59, "optB88-vdW": -0.4, "RPBE": -0.31, "range": "0.28 eV, 63% of their mean size (0.19 eV without RPBE)", "signs": "agree"}, "mean_of_all_copies_eV": {"rev-vdW-DF2": -0.5, "r²SCAN+rVV10": -0.62, "optB88-vdW": -0.43, "RPBE": -0.34}, "in_rev-vdW-DF2": {"copies_by_their_bonds": {"H to 3 Rh": 14}, "bonds_to_the_slab_Å": {"H–Rh": "1.82 to 1.86"}, "to_the_nearest_other_copy_Å": "2.67 to 2.70", "mean_bader_charge_e": -0.14, "work_function_eV": 5.43, "largest_move_of_a_slab_atom_Å": 0.08, "the_last_copy's_wavenumbers_cm-1": "779 800 1154", "structure_Å": "H 2.68 7.80 1.04; H 5.42 3.09 1.03; H 0.00 7.80 1.04; H 4.06 0.78 1.03; H 10.76 3.12 1.04; H 5.38 7.78 1.04; H 6.74 5.43 1.03; H 2.69 3.11 1.05; H -1.37 5.44 1.04; H 1.34 0.78 1.04; H 4.04 5.45 1.05; H -2.70 7.78 1.03; H 1.34 5.45 1.05; H 9.40 0.80 1.03"}}, {"copies": 16, "per_nm²": 15.9, "each_further_copy_eV": {"rev-vdW-DF2": -0.47, "r²SCAN+rVV10": -0.59, "optB88-vdW": -0.4, "RPBE": -0.31, "range": "0.28 eV, 63% of their mean size (0.19 eV without RPBE)", "signs": "agree"}, "mean_of_all_copies_eV": {"rev-vdW-DF2": -0.49, "r²SCAN+rVV10": -0.62, "optB88-vdW": -0.43, "RPBE": -0.34}, "in_rev-vdW-DF2": {"copies_by_their_bonds": {"H to 3 Rh": 16}, "bonds_to_the_slab_Å": {"H–Rh": "1.83 to 1.85"}, "to_the_nearest_other_copy_Å": "2.69 to 2.70", "mean_bader_charge_e": -0.13, "work_function_eV": 5.4, "largest_move_of_a_slab_atom_Å": 0.07, "the_last_copy's_wavenumbers_cm-1": "789 812 1161", "structure_Å": "H 8.08 3.11 1.04; H 1.35 5.45 1.04; H 2.69 3.11 1.04; H 1.35 0.78 1.04; H 9.43 0.78 1.04; H 0.00 7.78 1.04; H 6.74 5.45 1.04; H 4.04 0.78 1.04; H 5.39 3.11 1.04; H -2.70 7.78 1.04; H 6.74 0.78 1.04; H 5.39 7.78 1.04; H 4.04 5.45 1.04; H 2.69 7.78 1.04; H 0.00 3.11 1.04; H -1.35 5.45 1.04"}}, {"copies": 20, "per_nm²": 19.9, "each_further_copy_eV": {"rev-vdW-DF2": 0.21, "r²SCAN+rVV10": 0.14, "optB88-vdW": 0.27, "RPBE": 0.33, "range": "0.19 eV, 80% of their mean size (0.13 eV without RPBE)", "signs": "agree"}, "mean_of_all_copies_eV": {"rev-vdW-DF2": -0.35, "r²SCAN+rVV10": -0.46, "optB88-vdW": -0.29, "RPBE": -0.21}, "in_rev-vdW-DF2": {"copies_by_their_bonds": {"H to 3 Rh": 16, "H to 4 Rh": 2, "H to 1 Rh": 2}, "bonds_to_the_slab_Å": {"H–Rh": "1.55 to 2.00"}, "to_the_nearest_other_copy_Å": "1.84 to 2.69", "copies_under_a_slab_atom": 2, "mean_bader_charge_e": -0.1, "work_function_eV": 5.23, "largest_move_of_a_slab_atom_Å": 0.4, "the_last_copy_is_bonded": "H to 1 Rh", "the_last_copy's_wavenumbers_cm-1": "519 533 2058", "structure_Å": "H 2.79 3.06 1.11; H 5.48 7.73 1.11; H 4.05 0.77 1.05; H 6.75 5.44 1.05; H 6.73 0.78 1.08; H -1.36 5.45 1.08; H 9.42 0.86 1.16; H 1.34 5.53 1.16; H 4.06 5.44 1.06; H 1.36 0.77 1.06; H 9.44 0.68 -1.07; H 1.36 5.36 -1.07; H -0.02 7.79 1.08; H 8.06 3.12 1.08; H -0.09 3.08 1.12; H 2.61 7.75 1.12; H 5.40 3.11 1.06; H -2.68 7.77 1.06; H 1.35 3.86 1.95; H 4.05 8.53 1.95"}}, {"copies": 24, "per_nm²": 23.8, "each_further_copy_eV": {"rev-vdW-DF2": 0.14, "r²SCAN+rVV10": 0.06, "optB88-vdW": 0.24, "RPBE": 0.27, "range": "0.21 eV, 118% of their mean size (0.18 eV without RPBE)", "signs": "agree"}, "mean_of_all_copies_eV": {"rev-vdW-DF2": -0.27, "r²SCAN+rVV10": -0.38, "optB88-vdW": -0.2, "RPBE": -0.13}, "in_rev-vdW-DF2": {"copies_by_their_bonds": {"H to 3 Rh": 24}, "bonds_to_the_slab_Å": {"H–Rh": "1.83 to 1.89"}, "to_the_nearest_other_copy_Å": "2.51 to 2.58", "copies_under_a_slab_atom": 8, "mean_bader_charge_e": -0.12, "work_function_eV": 5.39, "largest_move_of_a_slab_atom_Å": 0.32, "the_last_copy's_wavenumbers_cm-1": "686 724 756", "structure_Å": "H 8.09 0.08 1.19; H -0.01 4.59 1.19; H 6.74 2.29 1.13; H 1.34 2.29 1.13; H -2.68 7.77 -0.75; H 0.02 7.77 -0.75; H 12.13 -2.28 1.26; H 4.04 7.05 1.26; H 4.04 11.62 1.13; H 2.69 4.59 1.19; H 5.41 7.77 -0.75; H 0.00 0.08 1.19; H 5.39 0.08 1.19; H 5.39 4.59 1.19; H 2.70 0.08 1.19; H 4.04 2.29 1.13; H 2.71 7.77 -0.75; H -2.70 4.59 1.19; H 1.35 7.05 1.26; H -1.35 7.05 1.26; H 6.76 5.46 -0.76; H -1.33 5.46 -0.76; H 4.06 5.46 -0.76; H 1.37 5.46 -0.76"}}], "denser_layers": "The search stopped at our limit of 24 copies a nm². The last rows may lie past any real saturation.", "whether_the_methods_agree_on_further_copies": {"margin_eV": 0.05, "on_each_member's_sign": {"agree": 10, "disagree": 0}, "on_each_pair's_order": {"agree": 18, "disagree": 0, "too_close_to_tell": 27}}, "run_times": ["a search for a fragment's layers with the learned potential PET-MAD (88 atoms): 686 s on 16 vCPUs (AMD EPYC).", "anneals by molecular dynamics, and relaxations with a learned potential, and not DFT, 10 runs (65 to 88 atoms): 54 to 134 s each on one shared H100.", "relaxations with a learned potential, and not DFT, 10 runs (65 to 88 atoms): 1 to 2 s each on one shared H100.", "rev-vdW-DF2 relaxation of a slab in our DFT code, 39 runs (64 to 88 atoms): 23 to 67 s each on 16 vCPUs (AMD EPYC).", "rev-vdW-DF2 single point on a slab in our DFT code, with a search for lower electronic states, 12 runs (64 to 88 atoms): 21 to 254 s each on 16 vCPUs (AMD EPYC).", "r²SCAN+rVV10 single point on a slab in our DFT code, with a search for lower electronic states, 11 runs (64 to 88 atoms): 86 to 137 s each on 16 vCPUs (AMD EPYC).", "optB88-vdW single point on a slab in our DFT code, with a search for lower electronic states, 11 runs (64 to 88 atoms): 30 to 56 s each on 16 vCPUs (AMD EPYC).", "RPBE single point on a slab in our DFT code, with a search for lower electronic states, 11 runs (64 to 88 atoms): 24 to 42 s each on 16 vCPUs (AMD EPYC).", "rev-vdW-DF2 force constants of an adsorbate by finite differences in our DFT code, 10 runs (65 to 88 atoms): 52 to 86 s each on 16 vCPUs (AMD EPYC)."]}